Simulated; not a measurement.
{"formula": "LaMg3In2", "space_group": "Immm", "property": "Bader charges", "method": {"name": "r²SCAN, with Bader's analysis of the density", "program": "our DFT code", "known_error": "In our tests on over 100 crystals, our DFT code's and VASP's mean charges of an element differed by 0.01 e in the median, and by about 0.3 e at most, in perchlorates, where our DFT code's match a calculation with all the electrons."}, "notes": ["Sites are numbered by element in the order of the structure's list, and are given only where an element's atoms differ by 0.05 e or more.", "A Bader charge is not an oxidation state: in a salt it's usually smaller, and in an alloy it also counts how the atoms share the space.", "Our own script averages the atoms' charges, and gives any maximum of the density on a bond between two like atoms of a non-metal or metalloid to those atoms.", "Electrons between the atoms, as in an electride, count as an atom's unless the density has a maximum there."], "structure": {"cell": {"a": 4.828, "b": 8.718, "c": 15.014}, "sites": [["La", "4i", 0, 0, 0.1314], ["Mg", "4g", 0, 0.3354, 0], ["Mg", "8l", 0, 0.1963, 0.33], ["In", "4h", 0, 0.3403, 0.5], ["In", "4j", 0.5, 0, 0.3044]], "relaxed_in": "r²SCAN", "starting_structure": "a calculated one from the Alexandria database"}, "values": {"mean_charges_e": {"La": 1.21, "Mg": 1.29, "In": -2.49}, "charges_of_unlike_sites_e": {"In1": -2.32, "In2": -2.67}, "mean_basin_volumes_Å3": {"La": 26.9, "Mg": 10.3, "In": 49.5}, "electrons_outside_the_atoms_per_formula_unit": 0.08}, "ground_state": {"method": "r²SCAN", "program": "our DFT code", "energy_above_hull_meV_per_atom": 42, "magnetic_order": "none"}, "notes_on_the_results": {"notes": ["The density has maxima away from the nuclei, whose 0.08 electrons per formula unit belong to no atom.", "The remaining notes are on the crystal's structure and ground state.", "Another structure of this formula, one from Alexandria in space group C2/m, lies 15 meV per atom below the crystal."]}, "run_times": {"this_property": ["Our DFT code, r²SCAN single point with Bader charges (12 atoms, 300 k-points): 8 s on 16 vCPUs (AMD EPYC)."]}}